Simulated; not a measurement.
{"formula": "C13H8Cl2O", "space_group": "C2/c", "property": "band gap under pressure", "method": {"name": "r²SCAN+rVV10, from cells of slightly less and more volume with the shape and atoms relaxed, at 0 K", "program": "dft", "known_error": "In our tests of r²SCAN on nine mostly stiff crystals without moments, the gap's dE/d ln V was on average 1.0 eV from the measured one and its dE/dP 7 meV per GPa, though a soft crystal's error per GPa can be many times that."}, "notes": ["Its molecules, chains or layers are only weakly bound to one another, so the modulus, and any slope per GPa, is rough.", "The remaining notes are on the crystal's structure and ground state.", "In a crystal of molecules, the gap in r²SCAN+rVV10 was typically 35 to 45% narrower than by G₀W₀ in our tests."], "structure": {"cell": {"a": 24.245, "b": 5.984, "c": 7.226, "beta": 97.33}, "sites": [["C", "4e", 0, 0.0118, 0.25], ["C", "8f", 0.0531, 0.1371, 0.2922], ["C", "8f", 0.0549, 0.3495, 0.3726], ["C", "8f", 0.1031, 0.0362, 0.2589], ["C", "8f", 0.1047, 0.4622, 0.4161], ["C", "8f", 0.1533, 0.1478, 0.2991], ["C", "8f", 0.1534, 0.3615, 0.3761], ["H", "8f", 0.017, 0.4291, 0.4016], ["H", "8f", 0.1019, 0.1295, 0.6978], ["H", "8f", 0.1056, 0.3726, 0.9773], ["H", "8f", 0.1918, 0.0722, 0.2698], ["O", "4e", 0, 0.8068, 0.25], ["Cl", "8f", 0.2149, 0.4891, 0.9183]], "relaxed_in": "r²SCAN+rVV10", "starting_structure": "a measured one from the Crystallography Open Database"}, "values": {"gap_slope_with_pressure_meV_per_GPa": -137, "gap_slope_with_log_volume_eV": 1.69, "least_direct_gap_slope_with_log_volume_eV": 1.72, "hydrostatic_bulk_modulus_GPa": 12.3}, "ground_state": {"method": "r²SCAN+rVV10", "program": "dft", "energy_above_hull_meV_per_atom": 220, "band_gap_eV": 2.93, "magnetic_order": "none"}, "notes_on_the_results": {"notes": ["With 2% less and more volume (steps of 0.02 in ln V), and the shape and atoms relaxed, the pressure changes by +0.27 and −0.22 GPa, which is a bulk modulus of 12.3 GPa. Each 1% of volume changes a by 0.19%, b by 0.25% and c by 0.57%, and the angles too.", "The r²SCAN+rVV10 gap changes by −35 meV when squeezed and by +33 meV when stretched, so dE/d ln V is 1.69 eV and dE/dP is −137.2 meV per GPa.", "The least direct gap changes by −35 meV when squeezed and by +33 meV when stretched, so its dE/d ln V is 1.72 eV and its dE/dP is −139.5 meV per GPa."]}, "run_times": {"this_property": ["r²SCAN+rVV10 relaxation in a fixed cell, 7 runs (48 atoms, 100 k-points): from 20 s (2 steps) to 54 s (7 steps) on 16 vCPUs, summing to 3.5 min.", "r²SCAN+rVV10 single point with band energies, 3 runs (48 atoms, 25 k-points): from 8 s to 11 s (both of those: bands at 26 k-points) on 16 vCPUs, summing to 29 s.", "Together these used 63 vCPU-minutes."]}}